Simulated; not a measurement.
{"formula": "Na3Pt4Ge4", "space_group": "I-43m", "property": "relaxed structure and formation energy", "method": {"name": "r²SCAN", "program": "our DFT code", "known_error": "On alloys and other crystals with few anions or none in our tests, it missed measured formation enthalpies by 0.05 eV per atom and volumes by 1.5% on average. Its competing phases and elements may have used one too. Put on one zero, their energies agreed within 0.13 meV per atom in nine of ten, but about one magnetic run in fifty ended in another state."}, "notes": ["A learned potential took the relaxation's first steps, and DFT finished it. No distortion of lower symmetry was looked for, except any that an order of spins or orbitals brings, so the crystal may be unstable against one.", "The values with spin–orbit coupling rest on a further run, with no atom moved. All the others leave it out. In our tests on six compounds, our DFT code and VASP differed by 0.01 eV per atom on average in the coupling's effect on the formation energy.", "The hull is built from a list of measured and predicted phases of these elements, in the same method. Most of those were relaxed by a learned potential and then loosely by DFT, which in a few left the potential's cell as it was.", "In our tests the cohesive energies of 22 transition metals missed by 0.4 eV per atom on average, and a compound carries its elements' errors in proportion.", "The states at the Fermi level are averaged over about 0.1 eV.", "The formation energy is relative to bcc Na, fcc Pt and diamond Ge.", "Our list of phases has no other structure of this formula, so none was compared."], "structure": {"cell": {"a": 7.635}, "sites": [["Na", "6b", 0, 0.5, 0.5], ["Pt", "8c", 0.1388, 0.1388, 0.1388], ["Ge", "8c", 0.3163, 0.3163, 0.3163]], "relaxed_in": "r²SCAN", "before_relaxation": {"source": "a calculated one from the Materials Project", "space_group": "I-43m", "cell": {"a": 7.635}, "sites": [["Na", "6b", 0, 0.5, 0.5], ["Pt", "8c", 0.1387, 0.1387, 0.1387], ["Ge", "8c", 0.3163, 0.3163, 0.3163]]}}, "values": {"formation_energy_eV_per_atom": -0.544, "energy_above_hull_meV_per_atom": 0, "cohesive_energy_eV_per_atom": 4.31, "band_gap_eV": 0.0, "states_at_fermi_level_per_eV_per_atom": 0.26, "unenhanced_sommerfeld_coefficient_mJ_per_K2_per_mol_of_atoms": 0.62, "density_g_per_cm3": 8.51, "volume_Å3_per_atom": 20.23, "magnetic_order": "none", "formation_energy_with_spin_orbit_eV_per_atom": -0.522, "band_gap_with_spin_orbit_eV": 0.0, "states_at_fermi_level_with_spin_orbit_per_eV_per_atom": 0.28, "dimensions_of_bonding": 3, "is_polar": false, "nearest_neighbours_Å": {"Pt–Ge": 2.35, "Na–Ge": 3.13}, "neighbours": {"Na": "8 Ge (4 at 3.13 and 4 at 3.69 Å), 4 Pt at 3.14 Å and 4 Na at 3.82 Å", "Pt": "4 Ge (1 at 2.35 and 3 at 2.51 Å), 3 Pt at 3.00 Å and 3 Na at 3.14 Å", "Ge": "4 Pt (1 at 2.35 and 3 at 2.51 Å) and 6 Na (3 at 3.13 and 3 at 3.69 Å)"}, "shortest_distances_of_other_pairs_Å": {"Ge–Ge": 3.97}, "lowest_mixture_of_other_formulas": [{"formula": "NaPtGe", "space_group": "Pnma", "share_of_atoms": 0.6, "formation_energy_eV_per_atom": -0.523, "structure_is_from": "OQMD"}, {"formula": "Na4Pt7Ge6", "space_group": "Im-3m", "share_of_atoms": 0.309, "formation_energy_eV_per_atom": -0.541, "structure_is_by_analogy": true}, {"formula": "Pt2Ge3", "space_group": "Pnma", "share_of_atoms": 0.091, "formation_energy_eV_per_atom": -0.408, "structure_is_from": "the Materials Project"}], "energy_above_that_mixture_meV_per_atom": -26}, "notes_on_the_results": {"notes": ["The relaxed crystal is itself among the listed phases, one from the Materials Project, and the Materials Project or the COD lists a sample in its space group.", "No lower state came from starting with parallel spins."]}, "run_times": {"relaxation_and_ground_state": ["Our DFT code, r²SCAN single point, 5 runs (11 atoms): from 9 s (6×6×6 k-mesh, light settings) to 18 s (6×6×6 k-mesh, spin-polarised, light settings) on 4 vCPUs (AMD EPYC), summing to 71 s.", "Our DFT code, r²SCAN relaxation (11 atoms, 6×6×6 k-mesh, 4 steps): 21 s on 4 vCPUs (AMD EPYC).", "Our DFT code, r²SCAN single point with band energies (11 atoms, 6×6×6 k-mesh, bands at 50 k-points): 26 s on 4 vCPUs (AMD EPYC).", "Our DFT code, r²SCAN single point with density of states (11 atoms, 5×5×5 k-mesh, 10×10×10 k-mesh for the density of states): 15 s on 4 vCPUs (AMD EPYC).", "Our DFT code, r²SCAN+SOC single point with density of states (11 atoms, 5×5×5 k-mesh, 10×10×10 k-mesh for the density of states): 23 s on 16 vCPUs (AMD EPYC).", "Together these used 15 vCPU-minutes."]}}